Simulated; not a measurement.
{"formula": "Sr6Nb7O21", "space_group": "R-3", "property": "relaxed structure and formation energy", "method": {"name": "r²SCAN", "program": "dft", "known_error": "On oxides and halides in our tests, it missed measured formation enthalpies by 0.07 eV per atom and volumes by 1% on average. Its competing phases and elements may have used one too. Put on one zero, their energies agreed within 0.13 meV per atom in nine of ten, but about one magnetic run in fifty ended in another state."}, "notes": ["A learned potential took the relaxation's first steps, and DFT finished it. No distortion of lower symmetry was looked for, except any that an order of spins or orbitals brings, so the crystal may be unstable against one.", "The hull is built from a list of measured and predicted phases of these elements, in the same method. Most of those were relaxed by a learned potential and then loosely by DFT, which in a few left the potential's cell as it was.", "In our tests the cohesive energies of 22 transition metals missed by 0.4 eV per atom on average, and a compound carries its elements' errors in proportion.", "The states at the Fermi level are averaged over about 0.1 eV.", "A label such as Nb1 counts that element's sites, in the structure's order.", "The formation energy is relative to fcc Sr (ferromagnetic in r²SCAN, unlike the real metal; the moments lower that metal by about 8 meV per Sr atom), bcc Nb and O₂ molecules.", "The relaxed crystal is itself among the listed phases, one from the Materials Project."], "values": {"formation_energy_eV_per_atom": -3.121, "energy_above_hull_meV_per_atom": 4, "cohesive_energy_eV_per_atom": 6.52, "band_gap_eV": 0.0, "states_at_fermi_level_per_eV_per_atom": 0.22, "unenhanced_sommerfeld_coefficient_mJ_per_K2_per_mol_of_atoms": 0.53, "density_g_per_cm3": 5.54, "volume_Å3_per_atom": 13.33, "magnetic_order": "none", "dimensions_of_bonding": 3, "is_polar": false, "nearest_neighbours_Å": {"Nb–O": 1.99, "Sr–O": 2.77}, "neighbours": {"Sr": "12 O at 2.77 to 2.88 Å [SrO₁₂ cuboctahedron]", "Nb1 and Nb2": "6 O at 1.99 to 2.02 Å [NbO₆ octahedron, angles 87 to 94°]", "O1 and O3": "2 Nb at 2.02 Å (178 to 180° apart) and 4 Sr at 2.83 to 2.88 Å", "O2 and O4": "2 Nb at 1.99 to 2.01 Å (174 to 176° apart) and 3 Sr at 2.77 to 2.82 Å"}, "shortest_distances_of_other_pairs_Å": {"Sr–Nb": 3.43, "Nb–Nb": 4.0}, "lowest_mixture_of_other_formulas": [{"formula": "Sr5Nb5O17", "space_group": "Pnnm", "share_of_atoms": 0.794, "formation_energy_eV_per_atom": -3.186, "structure_is_from": "the Materials Project"}, {"formula": "SrNb2O4", "space_group": "Pbcm", "share_of_atoms": 0.206, "formation_energy_eV_per_atom": -2.891, "structure_is_from": "the Materials Project"}], "energy_above_that_mixture_meV_per_atom": 4}, "structure": {"cell": {"a": 15.024, "c": 6.953}, "sites": [["Sr", "18f", 0.0463, 0.2347, 0.1708], ["Nb", "3a", 0, 0, 0], ["Nb", "18f", 0.0471, 0.2364, 0.6667], ["O", "9d", 0.5, 0, 0.5], ["O", "18f", 0.0255, 0.1224, 0.8411], ["O", "18f", 0.0247, 0.6205, 0.8292], ["O", "18f", 0.0745, 0.8533, 0.4977]], "relaxed_in": "r²SCAN", "before_relaxation": {"source": "a calculated one from the Materials Project", "space_group": "R-3", "cell": {"a": 15.143, "c": 7.009}, "sites": [["Sr", "18f", 0.0464, 0.2346, 0.1707], ["Nb", "3a", 0, 0, 0], ["Nb", "18f", 0.0471, 0.2365, 0.6667], ["O", "9d", 0.5, 0, 0.5], ["O", "18f", 0.0252, 0.1225, 0.8416], ["O", "18f", 0.0247, 0.6206, 0.8291], ["O", "18f", 0.0748, 0.853, 0.4976]]}}, "notes_on_the_results": {"notes": ["Through its 12 O, Sr shares faces with 5 Sr and 8 Nb, and corners with 10 Sr. Through its 6 O, Nb1 shares faces with 6 Sr, and corners with 6 Nb (Nb–O–Nb 176°). Through its 6 O, Nb2 shares faces with 7 Sr, and corners with 6 Nb (Nb–O–Nb 174 to 180°).", "No other structure of this formula was found to lie lower.", "No lower state came from starting with parallel or opposed spins.", "Its Fermi level lies about 0.9 eV above a gap of about 2.7 eV, with 5 electrons between them for every 34 atoms."]}, "run_times": {"relaxation_and_ground_state": ["The learned potential PET-MAD, first guess at the structure, which DFT may not use (34 atoms): 14 s on 4 vCPUs (Intel Xeon).", "r²SCAN single point, 10 runs: from 19 s (34 atoms, 54 k-points, light settings) to 2.2 min (34 atoms, 54 k-points, spin-polarised, light settings) on 4 vCPUs, summing to 9.2 min.", "r²SCAN single point (68 atoms, 3×3×3 k-mesh, spin-polarised, light settings): 3 s on one H100 GPU.", "r²SCAN single point (34 atoms, 250 k-points): 23 s on 16 vCPUs (AMD EPYC).", "r²SCAN relaxation (34 atoms, 112 k-points, 5 steps): 4 s on one H100 GPU.", "r²SCAN single point with band energies (34 atoms, 112 k-points, bands at 106 k-points): 3.9 min on 4 vCPUs (Intel Xeon Platinum 8259CL).", "Together these used 59 vCPU-minutes and 7 s of an H100."]}}